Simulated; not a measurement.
{"formula": "TaTeS", "space_group": "P2_1/m", "property": "plasma frequency and Fermi velocity", "method": {"name": "r²SCAN+rVV10", "program": "The DFT code and BoltzTraP2 26.3.1", "known_error": "In our tests on 28 metals, its plasma frequencies missed the measured ones by 13% in the median and were mostly too high, most of all in the magnets Fe and FeSn, at 1.7 and 2.6 times the measured."}, "notes": ["BoltzTraP2 interpolated the bands from 1065 irreducible k-points. The sums over the Fermi surface are at 300 K, without spin–orbit coupling. The plasma frequency is Drude's, unscreened. All electrons are taken to have one mean free path λ, which isn't calculated. Correlations that make electrons heavier are left out."], "values": {"plasma_frequency_eV": 2.88, "rms_fermi_velocity_1e5_m_per_s": 4.28, "resistivity_times_mean_free_path_1e-16_ohm_m2": 27.3, "lowest_plasma_frequency_eV": 1.58, "highest_plasma_frequency_eV": 4.26, "resistivity_times_mean_free_path_along_best_axis_1e-16_ohm_m2": 12.9, "resistivity_times_mean_free_path_along_worst_axis_1e-16_ohm_m2": 82.2}, "structure": {"cell": {"a": 6.497, "b": 3.454, "c": 6.242, "beta": 90.78}, "sites": [["Ta", "2e", 0.1878, 0.25, 0.0138], ["Te", "2e", 0.5737, 0.25, 0.2515], ["S", "2e", 0.9127, 0.25, 0.7391]], "relaxed_in": "r²SCAN+rVV10", "starting_structure": "a calculated one from the Alexandria database"}, "ground_state": {"method": "r²SCAN+rVV10", "program": "dft", "energy_above_hull_meV_per_atom": 59, "magnetic_order": "none"}, "notes_on_the_results": {"notes": ["The plasma frequency is 4.26 eV along b, 2.05 at 7° from c and 1.58 at 7° from the normal to the bc plane, with a root mean square of 2.88. On their own k-mesh, these sums have 0.40 states per eV and atom at the Fermi level.", "The resistivity times λ is 12.9 × 10⁻¹⁶ Ω m² along b, 50.0 at 10° from c and 82.2 at 10° from the normal to the bc plane, with a harmonic mean of 27.3."]}, "run_times": {"this_property": ["r²SCAN+rVV10 single point with band energies, 5 runs (6 atoms, 336 k-points): from 8 s (bands at 320 k-points) to 12 s (bands at 1,065 k-points) on 16 vCPUs (AMD EPYC), summing to 49 s.", "BoltzTraP2, band interpolation and Boltzmann transport, 3 runs (6 atoms, 5 bands): from 3 s (391 irreducible k-points) to 7 s (1,065 irreducible k-points) on 4 vCPUs (AMD EPYC), summing to 14 s.", "Together these used 14 vCPU-minutes."]}}